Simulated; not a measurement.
{"formula": "LaPt2Ga", "space_group": "P6_3/mmc", "property": "electric field gradients and quadrupole couplings", "method": {"name": "r²SCAN", "program": "dft", "known_error": "These runs use's own PAW data, which differ from the ground state's."}, "notes": ["The gradients are for atoms at rest. Vzz is the tensor's principal value of largest size. A coupling is the size of eQVzz/h, for the isotope's tabulated quadrupole moment Q (Stone, IAEA, INDC(NDS)-0833, 2021).", "Spin–orbit coupling is left out, which can move the gradients at and beside Pt. In our tests it moved some heavy elements' by next to nothing, and Bi's in Bi₂Se₃ by over half.", "We haven't compared a gradient at Pt with measurement, so the known error doesn't cover it."], "caution": "Some of these results are doubtful; see the notes after them.", "structure": {"cell": {"a": 4.394, "c": 9.935}, "sites": [["La", "2c", "1/3", "2/3", 0.25], ["Pt", "4f", "1/3", "2/3", 0.5661], ["Ga", "2a", 0, 0, 0]], "relaxed_in": "r²SCAN", "starting_structure": "a calculated one from the Alexandria database"}, "values": {"sites": {"La": {"Vzz_1e21_V_per_m2": -10.5, "asymmetry": 0.0, "isotope": "139La", "quadrupole_coupling_size_MHz": 52.4, "highest_NQR_line_MHz": 11.2}, "Pt": {"Vzz_1e21_V_per_m2": 17.9, "asymmetry": 0.0, "Vzz_axis": "along c"}, "Ga": {"Vzz_1e21_V_per_m2": 8.55, "asymmetry": 0.0, "isotope": "69Ga", "quadrupole_coupling_size_MHz": 35.3, "highest_NQR_line_MHz": 17.7}}}, "ground_state": {"method": "r²SCAN", "program": "dft", "energy_above_hull_meV_per_atom": 47, "magnetic_order": "none"}, "notes_on_the_results": {"notes": ["By Löwdin's projections in the DFT code, Pt's d orbitals hold 9.03 electrons, and dxy + dx²−y² − (dxz + dyz)/2 − dz² is −0.09, with z along the axis of Vzz. These counts move charge from anions to cations, so they compare only between sites with like neighbours, and to about 0.03 electron. A positive imbalance makes Vzz more positive, but uneven p orbitals, which aren't counted, often outweigh it.", "The gradient at Pt is what is left of large parts that cancel.", "At La and Ga, a coarser mesh of k-points may change the gradient by up to a quarter, or by 0.04 × 10²¹ V/m² where it is small.", "The remaining notes are on the crystal's structure and ground state.", "The crystal lies 47 meV per atom above another structure of this formula, one from Alexandria in space group Pnma."]}, "run_times": {"this_property": ["r²SCAN single point with electric field gradients (8 atoms, 3,249 k-points): 2.1 min on 4 vCPUs (Intel Xeon).", "r²SCAN single point with electric field gradients on a coarser k-mesh as a check (8 atoms, 1,575 k-points): 55 s on 4 vCPUs (Intel Xeon).", "r²SCAN single point (8 atoms, 605 k-points): 28 s on 4 vCPUs (Intel Xeon).", "Together these used 14 vCPU-minutes."]}}